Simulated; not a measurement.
{"series": "Mo(OH)Cl4*, on the clean faces of conductors", "what_changes": "the face", "about": "These values are gathered from the members' own records, and the series may have further members that aren't given here. A pair of members is compared in the methods that have both. The methods disagree on it if two put it in opposite orders, each by more than any stated margin, and it's otherwise too close to tell if one is within that margin. Signs are counted likewise. A percentage is null where the mean size is within the margin. Agreement between methods doesn't show that they're right.", "quantities": [{"quantity": "the energy of Mo(solid) + 4 HCl(g) + H2O(g) → Mo(OH)Cl4* + 2.5 H2(g), in eV", "methods_and_checks": ["Plane-wave PAW DFT. rev-vdW-DF2 made the structures and vibrations, from starts that learned potentials proposed, and r²SCAN+rVV10, optB88-vdW and RPBE are single points on those structures. optB88-vdW is close kin to rev-vdW-DF2, so their agreement shows little, and RPBE has no dispersion, so it binds large fragments too weakly. A star marks what is adsorbed. Each fragment is alone in its cell on a clean face, where a film that grows is crowded and rough. Energies are electronic, with no zero-point energy unless they say so. Against 9 binding energies of H, O and small molecules on Ru, Rh and Ir, derived from measurements, the mean absolute error was 0.33 eV (29% of the mean size) in rev-vdW-DF2, 0.49 (43%) in r²SCAN+rVV10, 0.33 (29%) in optB88-vdW and 0.29 (25%) in RPBE. In rev-vdW-DF2, all of them were too strong. RPBE's error is mostly that of NH₃ and two alkanes, which it binds too weakly or not at all. In rev-vdW-DF2, 7 differences between them of over 0.2 eV (0.61 on average) were 25% off, and 100% had the right sign. So rev-vdW-DF2 missed our pass mark (0.2 eV and 25%, with differences under 50% off and 85% right in sign). Trends between faces are barely tested. No measured case had a halogen, a precursor or a large ligand, or was on Mo or a compound. In all 26 whole reactions that were checked against tabulated enthalpies (of metal halides, carbonyls and RuO₄), all four methods put the way from the gaseous precursor to the film too far uphill, by a mean 1.6 to 1.9 eV a molecule (47% to 57% of the mean size). Their spread doesn't show this error, and how it's shared among the steps is unknown."], "members": [{"member": "Mo(110)", "note": "In DFT 2 of its 4 starts didn't stay whole, and the lowest of those became Mo(OH)Cl3* + Cl*, so this minimum may be a high and short-lived one, whose energy is no guide to how strongly the face binds it.", "rev-vdW-DF2": -6.59, "r²SCAN+rVV10": -7.19, "optB88-vdW": -6.86, "RPBE": -4.23}, {"member": "Mo(111)", "note": "In DFT 3 of its 5 starts didn't stay whole, and the lowest of those became Mo(OH)Cl* + 3 Cl*, so this minimum may be a high and short-lived one, whose energy is no guide to how strongly the face binds it.", "rev-vdW-DF2": -7.55, "r²SCAN+rVV10": -8.3, "optB88-vdW": -7.78, "RPBE": -5.31}, {"member": "Mo(321)", "note": "In DFT 1 of its 4 starts didn't stay whole, and the lowest of those became MoCl* + OH* + 3 Cl*, so this minimum may be a high and short-lived one, whose energy is no guide to how strongly the face binds it.", "rev-vdW-DF2": -7.39, "r²SCAN+rVV10": -8.09, "optB88-vdW": -7.65, "RPBE": -5.02}, {"member": "Mo₃Si(110)", "rev-vdW-DF2": -4.38, "r²SCAN+rVV10": -4.72, "optB88-vdW": -4.67, "RPBE": -2.5}, {"member": "Mo₅Si₃(110)", "rev-vdW-DF2": -4.65, "r²SCAN+rVV10": -5.04, "optB88-vdW": -4.88, "RPBE": -2.51}, {"member": "hexagonal MoSi₂(10-11)", "note": "It moves an atom of the slab by 0.97 Å, so it doesn't simply lie on the face as that was cut.", "rev-vdW-DF2": -4.05, "r²SCAN+rVV10": -4.66, "optB88-vdW": -4.37, "RPBE": -1.94}, {"member": "tetragonal MoSi₂(110)", "rev-vdW-DF2": -6.05, "r²SCAN+rVV10": -6.39, "optB88-vdW": -6.36, "RPBE": -3.9}, {"member": "tetragonal MoSi₂(112)", "rev-vdW-DF2": -4.25, "r²SCAN+rVV10": -4.67, "optB88-vdW": -4.57, "RPBE": -2.48}, {"member": "β-Mo₂N(001)", "note": "It has a moment in r²SCAN+rVV10 that differs from rev-vdW-DF2's by over 2 μB, so that energy may include the slab's own magnetism.", "rev-vdW-DF2": -7.1, "r²SCAN+rVV10": -8.01, "optB88-vdW": -7.46, "RPBE": -4.93}], "agreement": {"margin": 0.05, "all methods but RPBE": {"on_each_member's_sign": {"agree": 9, "disagree": 0}, "on_each_pair's_order": {"agree": 34, "disagree": 0, "too_close_to_tell": 2}}, "all methods": {"on_each_member's_sign": {"agree": 9, "disagree": 0}, "on_each_pair's_order": {"agree": 32, "disagree": 0, "too_close_to_tell": 4}}, "r²SCAN+rVV10 against rev-vdW-DF2": {"on_each_member's_sign": {"agree": 9, "disagree": 0}, "on_each_pair's_order": {"agree": 34, "disagree": 0, "too_close_to_tell": 2}, "mean_difference": -0.562, "mean_absolute_difference_as_percent_of_the_mean_size": 9.7, "mean_absolute_difference_in_changes_between_members_as_percent_of_their_mean_size": 14.0}, "optB88-vdW against rev-vdW-DF2": {"on_each_member's_sign": {"agree": 9, "disagree": 0}, "on_each_pair's_order": {"agree": 36, "disagree": 0}, "mean_difference": -0.288, "mean_absolute_difference_as_percent_of_the_mean_size": 5.0, "mean_absolute_difference_in_changes_between_members_as_percent_of_their_mean_size": 3.1}, "RPBE against rev-vdW-DF2": {"on_each_member's_sign": {"agree": 9, "disagree": 0}, "on_each_pair's_order": {"agree": 33, "disagree": 0, "too_close_to_tell": 3}, "mean_difference": 2.13, "mean_absolute_difference_as_percent_of_the_mean_size": 36.9, "mean_absolute_difference_in_changes_between_members_as_percent_of_their_mean_size": 13.4}}}]}